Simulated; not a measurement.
{"material": "amorphous SiO₂/largely crystalline HfO₂ with an oxide layer of Zr, at 10.9×10¹⁴ cations/cm²", "family": "thinner and thicker dipole layers between amorphous silica and largely crystalline hafnia", "design": {"dopant": "Zr", "codopant": null, "share": 50, "cations": 12}, "added_cations_1e14_per_cm2": {"Zr": 10.88}, "method": "Learned potentials made this structure. NEP89 quenched the two films, and PET-MAD relaxed them, and then, with every mass set to 25 u, melted the middle of the stack at 5000 K, held it at 3200 K for 4.5 ps, cooled it to 1400 K in 9 ps and then to 100 K, and relaxed it. r²SCAN at 500 eV (PAW, Γ point, dipole correction) then relaxed it for up to 12 steps, towards 0.12 eV/Å. Atoms tagged 0 stayed where the potentials put them, and those tagged 2 moved as one body. The undoped stacks' and crystalline oxides' values were calculated beforehand in the DFT code, with the same PAW files. A threshold shift is the vacuum step of a blank, which is the same stack with a layer of HfO₂, less this stack's. The blank's layer has as many cations as this one. What HSE06 adds to the blank is taken from a blank with eight. No cell was tested for whether bonds still join the silica to the hafnia.", "check_against_measurements": "At this dose the method failed its check. With La, Al and Y, mean shifts from the blank were 0.37 V off, where predicting no shift gives 0.29, though the three came out in the measured order. From the stack with no layer, which wasn't the check's zero, they were 0.20 V off. The measured values were interpolated or scaled from other doses, and the other elements and quantities are unchecked at this one. No measured shift was compared for Zr.", "limits": "There is no silicon channel, gate metal or fixed charge, and the layer was put at the interface by hand. The potentials have no explicit long-range electrostatics. PET-MAD's energies favour large dipoles more than r²SCAN's do, so it probably exaggerates differences between layers. The slab's free faces can set its gap. The melt's height is fixed by an assumed volume for each oxide, which the added thickness mostly repeats.", "note": "This is one small glass. Its step scatters from glass to glass by 0.6 to 1.2 V, depending on the layer, so only the mean of many is a prediction. A state's shares are as the DFT code divides it among the atoms, and another division would give other shares.", "zero_of_the_shifts": "The blank only adds HfO₂ to HfO₂, which should shift nothing, yet its vacuum step lies 0.41 ± 0.05 V from that of the stack with no layer, for an unknown cause. So the zero of these shifts is unsure by about that much, and those from the blank were mostly more negative than the measured ones. This layer's mean shift is negative from the blank and positive from the stack with no layer, so the calculation doesn't show which way it moves a threshold.", "threshold_shift_of_all_cells_V": {"mean": -0.118, "standard_error": 0.066, "cells": 128, "mean_from_the_stack_with_no_layer": 0.292}, "r2SCAN": {"vacuum_step_hafnia_less_silica_eV": -2.339, "slab_gap_eV": 3.699, "highest_filled_state_shares": {"O": 0.94, "Si": 0.04, "Hf": 0.01, "Zr": 0.01}, "lowest_empty_state_shares": {"O": 0.38, "Si": 0.0, "Hf": 0.45, "Zr": 0.17}, "threshold_shift_V": 1.242, "largest_force_left_eV_per_angstrom": 0.105, "dopants": {"Zr": {"effective_coordination_number": 5.18, "oxygen_bond_angstrom": 2.074, "share_of_its_oxygens_on_Si": 0.22, "share_of_its_oxygens_on_Hf": 0.66}}, "Si_O_Si_bridges": 42, "oxygens_on_one_Si": 12, "O_O_bonds": 0}, "structure_from_the_learned_potentials": {"cell_angstrom": [10.5, 10.5, 31.0], "elements": "O O Si O Si Si Si O O O O Si O O O O O O O Si O Si O Si O Si Si O O Si O Si O O O O O Si O O Si O Si Si O O Si O O O O Si Si O O O Si O Si O O O O O O O O Si O Si Si O O O O O Hf O O Hf Hf Hf O O Hf O O O O O Hf O O Hf Hf Hf Hf O O O O O Hf O Hf O O O Hf O O O O O O O Hf Hf Hf Hf Hf O Hf Hf O O O O O O Hf O O Hf O O O Hf O O Hf O O O O Zr Zr O O O Zr Zr O O Zr O Zr O O Zr O O O O O O O O O O O Zr O Zr O O O Zr Zr Zr", "tags": "101011100100100101101010100100100100001110111010000001001110011101100010112121111111211222211212121111211221211222221111112121111111211112211111111111111111111111111111111111111111", "positions_angstrom": [[3.457, 1.306, 10.089], [4.858, 1.587, 7.717], [3.87, 7.142, 10.18], [4.294, 5.002, 6.795], [0.433, 3.798, 11.601], [2.889, 2.026, 11.427], [9.115, 7.544, 11.366], [9.667, 4.363, 6.199], [8.791, 8.791, 8.343], [1.336, 2.474, 11.226], [9.619, 6.216, 7.863], [8.195, 3.984, 6.82], [3.46, 5.572, 10.277], [8.882, 0.385, 5.248], [7.023, 5.058, 6.464], [9.89, 4.215, 10.438], [2.601, 3.229, 5.983], [3.209, 1.107, 12.718], [8.027, 2.455, 10.77], [2.325, 1.642, 6.084], [7.916, 0.12, 14.563], [7.65, 1.052, 6.094], [10.156, 7.652, 17.675], [9.894, 7.629, 8.599], [2.962, 7.895, 11.296], [5.708, 5.776, 7.052], [1.197, 8.036, 6.323], [6.355, 8.306, 16.221], [0.794, 8.129, 7.921], [0.125, 5.529, 6.769], [5.381, 7.076, 10.827], [8.999, 10.402, 8.348], [2.305, 1.253, 7.687], [10.253, 7.487, 10.196], [0.942, 1.291, 5.341], [7.701, 0.554, 7.646], [5.988, 5.991, 8.639], [3.509, 1.893, 8.594], [7.098, 0.416, 11.91], [5.606, 1.074, 14.004], [3.135, 4.888, 11.693], [0.524, 9.231, 5.471], [6.698, 0.004, 13.415], [4.031, 1.406, 14.108], [9.395, 6.406, 12.559], [8.339, 3.732, 8.417], [8.813, 6.448, 14.074], [3.242, 3.494, 8.603], [4.696, 9.592, 7.16], [5.389, 7.23, 6.39], [7.774, 2.646, 6.041], [4.857, 0.524, 6.459], [4.173, 8.086, 7.068], [7.204, 4.843, 10.58], [3.883, 7.493, 8.561], [3.593, 0.827, 5.475], [8.357, 3.828, 10.037], [3.781, 2.948, 14.569], [6.598, 6.279, 10.111], [1.544, 5.079, 7.429], [6.196, 0.616, 5.56], [9.628, 0.863, 12.312], [3.725, 3.396, 11.664], [7.818, 7.275, 10.43], [0.556, 6.672, 5.702], [9.057, 0.302, 9.88], [1.509, 5.007, 11.824], [10.387, 0.167, 5.828], [2.803, 8.039, 6.207], [2.924, 4.26, 7.198], [8.474, 0.974, 11.233], [10.269, 0.291, 7.438], [5.046, 2.829, 22.501], [8.488, 1.006, 22.955], [6.099, 4.575, 23.928], [10.03, 9.761, 19.973], [1.824, 6.321, 24.905], [3.055, 8.018, 21.153], [7.488, 6.071, 17.274], [9.069, 4.517, 20.946], [1.421, 6.298, 21.25], [1.458, 9.817, 21.31], [1.432, 1.035, 17.826], [8.482, 8.081, 22.9], [9.509, 1.073, 24.683], [7.694, 2.774, 21.336], [2.986, 5.05, 17.185], [6.097, 1.075, 23.936], [8.295, 2.822, 25.03], [3.154, 8.073, 24.867], [6.987, 6.327, 23.31], [7.503, 6.358, 21.208], [0.491, 1.061, 21.667], [1.824, 9.819, 24.909], [4.086, 8.062, 23.03], [6.988, 2.824, 23.311], [1.535, 2.84, 21.234], [8.293, 6.317, 25.026], [5.034, 6.334, 22.494], [1.059, 8.965, 13.452], [4.801, 9.502, 18.98], [3.068, 1.149, 21.105], [9.511, 4.573, 24.67], [5.649, 1.085, 20.12], [9.863, 9.94, 13.7], [3.15, 1.071, 24.856], [0.073, 2.815, 23.967], [5.576, 4.468, 19.929], [6.988, 9.825, 23.314], [8.476, 4.626, 22.931], [2.543, 6.337, 23.051], [8.293, 9.819, 25.036], [0.072, 6.32, 23.97], [0.071, 9.819, 23.978], [6.097, 8.075, 23.937], [0.784, 4.568, 25.743], [4.094, 4.579, 23.017], [4.117, 1.082, 23.025], [6.832, 10.082, 19.016], [6.773, 6.066, 19.242], [6.499, 2.779, 19.195], [8.378, 9.92, 17.428], [9.509, 8.073, 24.679], [9.924, 3.183, 14.85], [3.152, 4.575, 24.855], [0.476, 8.116, 21.701], [2.18, 8.181, 17.535], [2.578, 9.84, 23.043], [9.232, 5.221, 15.103], [9.936, 6.31, 20.404], [0.391, 2.958, 18.053], [5.043, 9.81, 22.482], [0.784, 1.073, 25.752], [9.01, 1.088, 20.936], [7.892, 2.932, 14.933], [4.816, 6.549, 18.846], [3.061, 4.597, 21.174], [1.823, 2.82, 24.903], [0.783, 8.067, 25.75], [7.661, 9.861, 21.166], [8.974, 8.062, 20.883], [0.533, 4.51, 21.765], [0.115, 4.85, 17.813], [2.582, 2.804, 23.052], [6.116, 0.739, 17.499], [3.668, 4.59, 19.141], [1.53, 0.997, 15.791], [0.113, 1.31, 14.441], [3.352, 0.49, 15.252], [9.087, 7.865, 14.867], [3.86, 0.906, 19.244], [3.339, 4.787, 15.157], [9.444, 2.146, 16.886], [3.582, 5.603, 13.097], [1.251, 6.304, 17.12], [7.597, 8.049, 19.148], [7.104, 4.666, 15.805], [2.113, 6.254, 19.343], [10.097, 2.805, 20.083], [8.262, 8.001, 16.802], [0.372, 9.847, 16.055], [8.995, 8.876, 12.218], [6.163, 9.002, 13.397], [7.969, 4.409, 19.286], [2.189, 9.799, 19.453], [10.204, 3.642, 13.008], [1.711, 6.116, 15.107], [5.21, 5.422, 15.486], [3.707, 7.98, 14.451], [6.79, 3.232, 17.203], [2.056, 3.144, 19.324], [7.657, 1.315, 16.38], [8.03, 1.288, 19.189], [5.62, 7.558, 14.601], [4.429, 2.713, 18.545], [7.194, 6.192, 14.116], [1.208, 3.108, 16.005], [2.327, 7.526, 13.214], [0.552, 9.478, 17.991], [3.45, 8.002, 19.119]]}, "structure_after_r2SCAN": {"cell_angstrom": [10.5, 10.5, 31.0], "elements": "O O Si O Si Si Si O O O O Si O O O O O O O Si O Si O Si O Si Si O O Si O Si O O O O O Si O O Si O Si Si O O Si O O O O Si Si O O O Si O Si O O O O O O O O Si O Si Si O O O O O Hf O O Hf Hf Hf O O Hf O O O O O Hf O O Hf Hf Hf Hf O O O O O Hf O Hf O O O Hf O O O O O O O Hf Hf Hf Hf Hf O Hf Hf O O O O O O Hf O O Hf O O O Hf O O Hf O O O O Zr Zr O O O Zr Zr O O Zr O Zr O O Zr O O O O O O O O O O O Zr O Zr O O O Zr Zr Zr", "tags": "101011100100100101101010100100100100001110111010000001001110011101100010112121111111211222211212121111211221211222221111112121111111211112211111111111111111111111111111111111111111", "positions_angstrom": [[3.462, 1.26, 10.068], [4.858, 1.587, 7.717], [3.888, 7.117, 10.153], [4.294, 5.002, 6.795], [0.45, 3.792, 11.481], [2.877, 1.974, 11.391], [9.086, 7.602, 11.318], [9.667, 4.363, 6.199], [8.791, 8.791, 8.343], [1.328, 2.434, 11.192], [9.619, 6.216, 7.863], [8.195, 3.984, 6.82], [3.578, 5.519, 10.207], [8.882, 0.385, 5.248], [7.023, 5.058, 6.464], [9.892, 4.185, 10.34], [2.601, 3.229, 5.983], [3.191, 1.028, 12.667], [7.935, 2.482, 10.738], [2.325, 1.642, 6.084], [7.809, 0.074, 14.435], [7.65, 1.052, 6.094], [10.002, 7.737, 17.442], [9.894, 7.629, 8.599], [2.905, 7.803, 11.236], [5.708, 5.776, 7.052], [1.197, 8.036, 6.323], [6.166, 8.27, 15.967], [0.794, 8.129, 7.921], [0.125, 5.529, 6.769], [5.39, 7.095, 10.834], [8.999, 10.402, 8.348], [2.305, 1.253, 7.687], [10.262, 7.538, 10.197], [0.942, 1.291, 5.341], [7.701, 0.554, 7.646], [5.988, 5.991, 8.639], [3.509, 1.893, 8.594], [6.965, 0.432, 11.804], [5.567, 1.122, 13.992], [3.169, 4.84, 11.589], [0.524, 9.231, 5.471], [6.585, 0.005, 13.305], [3.966, 1.328, 14.076], [9.406, 6.447, 12.48], [8.339, 3.732, 8.417], [8.734, 6.47, 13.953], [3.242, 3.494, 8.603], [4.696, 9.592, 7.16], [5.389, 7.23, 6.39], [7.774, 2.646, 6.041], [4.857, 0.524, 6.459], [4.173, 8.086, 7.068], [7.218, 4.88, 10.597], [3.883, 7.493, 8.561], [3.593, 0.827, 5.475], [8.331, 3.842, 10.02], [3.538, 2.836, 14.556], [6.598, 6.298, 10.096], [1.544, 5.079, 7.429], [6.196, 0.616, 5.56], [9.47, 0.915, 12.3], [3.719, 3.336, 11.638], [7.82, 7.302, 10.357], [0.556, 6.672, 5.702], [9.042, 0.327, 9.872], [1.541, 4.994, 11.653], [10.387, 0.167, 5.828], [2.803, 8.039, 6.207], [2.924, 4.26, 7.198], [8.363, 0.996, 11.175], [10.269, 0.291, 7.438], [4.932, 2.889, 22.224], [8.379, 1.056, 22.675], [5.984, 4.634, 23.644], [9.923, 9.835, 19.708], [1.709, 6.38, 24.621], [2.946, 8.084, 20.87], [7.323, 6.095, 17.055], [8.955, 4.571, 20.679], [1.299, 6.356, 20.989], [1.376, 9.885, 21.005], [1.275, 1.115, 17.619], [8.378, 8.14, 22.619], [9.394, 1.131, 24.399], [7.574, 2.83, 21.08], [2.832, 5.155, 16.953], [5.983, 1.133, 23.652], [8.18, 2.881, 24.746], [3.039, 8.132, 24.582], [6.872, 6.386, 23.026], [7.39, 6.416, 20.95], [0.388, 1.112, 21.401], [1.71, 9.877, 24.625], [3.967, 8.121, 22.746], [6.873, 2.882, 23.026], [1.428, 2.893, 20.951], [8.178, 6.376, 24.741], [4.922, 6.394, 22.212], [0.941, 8.927, 13.263], [4.715, 9.496, 18.76], [2.949, 1.19, 20.805], [9.396, 4.632, 24.386], [5.521, 1.133, 19.926], [9.808, 9.974, 13.646], [3.035, 1.13, 24.572], [-0.042, 2.874, 23.683], [5.44, 4.517, 19.689], [6.873, 9.884, 23.029], [8.361, 4.684, 22.657], [2.433, 6.399, 22.776], [8.178, 9.878, 24.752], [-0.043, 6.379, 23.685], [-0.043, 9.877, 23.694], [5.982, 8.133, 23.653], [0.67, 4.627, 25.459], [3.982, 4.638, 22.738], [3.999, 1.141, 22.728], [6.702, 10.117, 18.817], [6.628, 6.102, 19.001], [6.359, 2.824, 18.971], [8.131, 9.975, 17.206], [9.395, 8.132, 24.395], [9.78, 3.166, 14.647], [3.037, 4.633, 24.571], [0.371, 8.191, 21.421], [2.028, 8.194, 17.24], [2.464, 9.897, 22.762], [9.103, 5.213, 14.959], [9.819, 6.365, 20.162], [0.203, 3.016, 17.822], [4.932, 9.865, 22.204], [0.669, 1.132, 25.468], [8.911, 1.139, 20.664], [7.745, 2.936, 14.695], [4.678, 6.578, 18.591], [2.945, 4.653, 20.91], [1.708, 2.879, 24.619], [0.668, 8.126, 25.466], [7.544, 9.905, 20.893], [8.882, 8.114, 20.608], [0.419, 4.56, 21.499], [-0.054, 4.918, 17.647], [2.472, 2.856, 22.772], [5.888, 0.832, 17.36], [3.528, 4.647, 18.883], [1.516, 1.131, 15.614], [0.16, 1.38, 14.23], [3.315, 0.38, 15.209], [9.014, 7.865, 14.772], [3.804, 0.917, 18.935], [3.183, 4.758, 14.983], [9.281, 2.164, 16.635], [3.564, 5.56, 12.998], [1.038, 6.344, 16.854], [7.475, 8.081, 18.897], [6.977, 4.675, 15.564], [1.967, 6.328, 19.092], [9.963, 2.846, 19.851], [8.048, 8.04, 16.616], [0.261, 9.973, 15.805], [8.871, 8.91, 12.187], [5.905, 9.065, 13.253], [7.836, 4.45, 19.042], [2.101, 9.839, 19.142], [10.195, 3.728, 12.874], [1.495, 6.045, 14.848], [5.085, 5.362, 15.268], [3.495, 7.857, 14.357], [6.67, 3.261, 16.982], [1.888, 3.26, 19.047], [7.449, 1.358, 16.186], [7.901, 1.351, 18.937], [5.422, 7.519, 14.352], [4.287, 2.773, 18.309], [7.109, 6.241, 13.92], [1.05, 3.207, 15.842], [2.116, 7.422, 13.08], [0.449, 9.527, 17.714], [3.313, 8.033, 18.816]]}, "run_times": ["melt and quench of 2 cells with the learned potential PET-MAD, 64 runs (180 atoms): 3,702 to 5,894 s each on 4 vCPUs (AMD EPYC, Intel Xeon).", "r²SCAN relaxation, 128 runs (180 atoms): 91 to 1,520 s each on 16 vCPUs (AMD EPYC, Intel Xeon).", "HSE06 single point, 4 runs (180 atoms): 464 to 622 s each on 16 vCPUs (AMD EPYC)."]}